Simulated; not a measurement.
{"formula": "InAsSe3", "space_group": "Cmc2_1", "property": "surface energy and band edges", "of": {"face": "(1 5 0)", "termination": "Se, with AsSe at 0.98 Å beneath it as cut"}, "method": {"name": "r²SCAN+rVV10 on a slab, with HSE06 for the band edges that are marked so", "program": "dft", "known_error": "In our tests on ten faces, ionisation energies were on average 0.4 eV off in HSE06 and 0.8 in r²SCAN, and up to 1.1 and 1.7 too low (MgO), and seven faces' affinities 0.3 and 0.4 eV off on average, and up to 0.9 and 1.2; the surface energy is untested."}, "notes": ["Layers, chains or molecules can stay where the learned potential left them, with forces under the limit, so the outer atoms' moves are unsure.", "The cut isn't flat, but goes round some atoms.", "The slab is bare and stoichiometric. A learned potential (PET-OMat) chose its cut and starting positions, from which r²SCAN+rVV10 relaxed it, with its middle held. A reconstruction may have been missed."], "caution": "The crystal's structure or ground state is in some doubt; see the notes after the results.", "values": {"surface_energy_J_per_m2": 0.36, "ionisation_energy_eV": 5.51, "electron_affinity_eV": 4.56, "ionisation_energy_hse06_eV": 5.65, "electron_affinity_hse06_eV": 4.43, "gap_at_face_eV": 0.95, "tensile_surface_stress_averaged_over_directions_N_per_m": 0.3, "outer_atoms_move_out_from_slab_middle_A": {"Se": -0.08}}, "structure": {"cell": {"a": 3.855, "b": 19.414, "c": 6.598}, "sites": [["In", "4a", 0, 0.162, 0], ["As", "4a", 0, 0.3522, 0.0001], ["Se", "4a", 0, 0.0791, 0.3424], ["Se", "4a", 0, 0.2502, 0.6535], ["Se", "4a", 0, 0.4164, 0.3236]], "relaxed_in": "r²SCAN+rVV10", "starting_structure": "a calculated one from the Alexandria database", "slab": {"atoms": 60, "thickness_A": 16.4, "surface_cell": {"a": 6.6, "b": 13.68, "gamma": 90.0}}}, "ground_state": {"method": "r²SCAN+rVV10", "program": "dft", "energy_above_hull_meV_per_atom": 4, "magnetic_order": "none"}, "notes_on_the_results": {"notes": ["The cut breaks 4.4 In–Se (2.72 to 2.76 Å) and 2.2 As–Se (2.56 Å) bonds per nm², besides 4.4 As–Se (2.95 to 3.03 Å) contacts, for the two new faces together.", "The remaining notes are on the crystal's structure and ground state.", "The crystal's relaxation moved far from the starting structure.", "At its size, the gap in r²SCAN+rVV10 is typically 20 to 40% too narrow, by our tests, and can be under half the real one."]}, "run_times": {"this_property": ["The learned potential PET-OMat, first guess at the structure, which DFT may not use (10 atoms): 13 s on 4 vCPUs (Intel Xeon).", "The learned potential PET-OMat, screening and relaxations of candidate slabs, 2 runs (at most 128 atoms): 70 s (1 face) and 4.2 min (14 faces) on 16 vCPUs (AMD EPYC).", "r²SCAN+rVV10 relaxation in a fixed cell, 4 runs (cell with vacuum): from 15 s (20 atoms, 15 k-points, 4 steps) to 81 s (60 atoms, 6 k-points, 8 steps) on 16 vCPUs (AMD EPYC), summing to 2.9 min.", "r²SCAN+rVV10 single point, 5 runs: from 19 s (10 atoms, 72 k-points) to 40 s (20 atoms, 24 k-points, cell with vacuum) on 4 vCPUs (AMD EPYC), summing to 2.2 min.", "r²SCAN+rVV10 single point, 3 runs (cell with vacuum): from 21 s (30 atoms, 24 k-points) to 47 s (60 atoms, 8 k-points) on 16 vCPUs (AMD EPYC), summing to 1.7 min.", "r²SCAN+rVV10 single point with band energies, 2 runs (cell with vacuum): 50 s (30 atoms, 24 k-points, bands at 26 k-points) and 2.2 min (60 atoms, 8 k-points, bands at 14 k-points) on 16 vCPUs (AMD EPYC).", "r²SCAN+rVV10 single point with band energies, 2 runs (10 atoms, bands at 1 k-point): 11 s (36 k-points) and 18 s (80 k-points) on 4 vCPUs (AMD EPYC).", "HSE06 single point with band energies (10 atoms, 80 k-points, bands at 6 k-points): 71 s on 16 vCPUs (AMD EPYC).", "HSE06 single point, 2 runs (cell with vacuum): 36 s (20 atoms, 8 k-points) and 66 s (40 atoms, 2 k-points) on 16 vCPUs (AMD EPYC).", "Together these used 4.4 vCPU-hours.", "These runs were for 2 cuts of its faces together."]}}